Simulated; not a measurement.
{"formula": "Fe2VSn", "space_group": "Fm-3m", "property": "relaxed structure and ground state", "method": {"name": "PBE0", "program": "dft", "in_general": "The crystal is relaxed with density functional theory in a plane-wave PAW code, using PBE0, a hybrid functional with a quarter of exact exchange, with spin. DFT starts from a learned potential's guess (PET-MAD or PET-OMat) where that lies near the starting structure, and from the starting structure too where the guess goes far. A few collinear magnetic orders are tried wherever a moment survives, and the relaxation keeps the starting symmetry unless such an order lowers it. All this is at 0 K, for perfectly ordered crystals, without zero-point energy, spin–orbit coupling, a Hubbard U or long-range dispersion forces. Here r²SCAN relaxes each crystal first and searches its magnetic orders. PBE0 then relaxes it again on a coarser k-mesh, and its energy is corrected to the usual mesh by the change that r²SCAN shows between the two. In HSE06, where we tested it, that leaves an error of about 2 meV per atom in an insulator, and up to 20 in a metal. Where both functionals give a crystal no moments and a gap of over 0.15 eV, and r²SCAN shows that the coarser mesh displaces its structure, that is corrected in the same way.", "caveats": ["In a magnetic alloy or element, PBE0 has several states of the d orbitals, and one of lower symmetry may lie below this one. In our tests in HSE06 one did in four of eight such metals, by 0.04 to 0.21 eV per atom."]}, "notes": ["In a magnetic alloy or element, PBE0 has several states of the d orbitals, and one of lower symmetry may lie below this one. In our tests in HSE06 one did in four of eight such metals, by 0.04 to 0.21 eV per atom.", "PBE0 began from r²SCAN's result, and ran on a coarser k-mesh. Its energy is corrected to the usual mesh by the change that r²SCAN shows between the two, which in a metal leaves it uncertain by 5 to 20 meV per atom."], "values": {"volume_Å3_per_atom": 14.19, "density_g_per_cm3": 8.23, "formation_energy_eV_per_atom": 0.047, "band_gap_eV": 0.0, "magnetic_order": "antiferromagnetic", "net_spin_moment_μB_per_formula_unit": 0.0, "largest_atomic_spin_moment_μB": 2.72}, "structure": {"cell": {"a": 6.101}, "sites": [["Fe", "8c", 0.25, 0.25, 0.25], ["V", "4a", 0, 0, 0], ["Sn", "4b", 0.5, 0.5, 0.5]], "relaxed_in": "PBE0", "starting_structure": "a measured one from the Crystallography Open Database", "before_relaxation": {"space_group": "Fm-3m", "cell": {"a": 5.959}, "sites": [["Fe", "8c", 0.25, 0.25, 0.25], ["V", "4a", 0, 0, 0], ["Sn", "4b", 0.5, 0.5, 0.5]]}}, "measured": ["Measured at an unlisted temperature: a = 5.959 Å (Buschow et al., Journal of Magnetism and Magnetic Materials 38, 1, 1983; COD 1523356). The relaxed volume is 7.3% larger."], "notes_on_the_results": {"notes": ["Relaxed Fe₂VSn: space group Fm-3m, 4 atoms in the primitive cell, 14.19 Å³ per atom, 8.23 g/cm³", "Neighbours: Fe has 4 Sn at 2.64 Å, 4 V at 2.64 Å and 6 Fe at 3.05 Å. V has 8 Fe at 2.64 Å and 6 Sn at 3.05 Å. Sn has 8 Fe at 2.64 Å and 6 V at 3.05 Å.", "Formation energy: 0.047 eV per atom, from ferromagnetic bcc Fe (space group Im-3m), bcc V (space group Im-3m, ferromagnetic in the lowest state that our search found in PBE0, unlike the real metal) and grey Sn (space group Fd-3m).", "Magnetism: antiferromagnetic, with no net moment. Spins are opposed in 1/3 of the Fe–Fe pairs at 3.05 Å and in 2/3 at 4.31 Å. The spins form alternating (100) layers, 3.1 Å apart. The moments within atomic spheres, whose radii are about 0.4 of each atom's shortest bond and so grow with it, are Fe ±2.72 μB. This order is the lowest that a search in r²SCAN found from nine collinear starts.", "This order strains the crystal by up to 0.6%, which is averaged out in the structure above.", "r²SCAN had relaxed the crystal to 13.75 Å³ per atom.", "Band gap (PBE0): none, so it is a metal."]}, "run_times": {"this_calculation": ["r²SCAN single point, 2 runs (spin-polarised): 8 s (4 atoms, 6×6×6 k-mesh) and 10 s (8 atoms, 256 k-points, light settings) on 4 vCPUs.", "r²SCAN relaxation (4 atoms, 9×9×9 k-mesh, spin-polarised, 5 steps): 6 s on 4 vCPUs (AMD EPYC).", "r²SCAN relaxation, 3 runs (spin-polarised): from 8 s (4 atoms, 16×16×16 k-mesh, 5 steps) to 10 s (8 atoms, 360 k-points, 5 steps) on 16 vCPUs, summing to 27 s.", "r²SCAN single point, 14 runs: from 4 s (4 atoms, 8×8×8 k-mesh, spin-polarised, light settings) to 29 s (8 atoms, 768 k-points, spin-polarised) on 4 vCPUs, summing to 2.6 min.", "PBE0 single point, 4 runs (spin-polarised): from 1.9 min (4 atoms, 432 k-points) to 7.5 min (8 atoms, 216 k-points) on 16 vCPUs (AMD EPYC), summing to 18 min.", "PBE0 relaxation, 2 runs (spin-polarised): 4.5 min (4 atoms, 432 k-points, 4 steps) and 11 min (8 atoms, 216 k-points, 3 steps) on 16 vCPUs.", "Together these used 9.1 vCPU-hours."]}}